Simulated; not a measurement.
{"formula": "Sr4O(SeO3)Se2", "space_group": "Pm", "property": "doping limits", "method": {"name": "r²SCAN supercells of the charged native defects, at one k-point, corrected for their size, and set against HSE06's band edges", "program": "VASP 6.6.1, with our DFT code for the band edges and the permittivity, and pydefect 0.10.1 for the correction", "known_error": "Where two crystals' limits differed by 0.75 eV or more, the one with the lower value had reached the higher measured carrier density in 26 of 26 p-type pairs, mostly against three oxides, and 36 of 47 n-type ones, and in wide gaps the limits can be too hopeful by 0.7 eV or more."}, "notes": ["The limits are from vacancies of Sr, O and Se; the vacancy of a whole SeO₃ group; interstitial Sr, O and Se; the antisites Sr on O, Sr on Se, O on Sr, O on Se, Se on Sr and Se on O. Net charges are in brackets, with any spin. The elements' usual charges are no guide here, so each is taken with its electrons paired at growing charges of both signs, up to one that is too great for it, and beyond 4 only as far as its ions' full charges lead. One that involves only Sr keeps its usual charge, though. Unpaired electrons are tried where one of those states has a level for them. A listed state needn't be the defect's stable one anywhere in the gap, and at a high charge may include carriers that the host traps beside it. A defect that rebuilds its bonds in a way that wasn't calculated may cost less, which would make a limit too hopeful. No group was calculated as an interstitial. The supercell has 55 atoms, and its images lie 11.3 Å apart. There, at one mean-value k-point, away from Γ, VASP relaxed 256 defect structures with PBEsol, and then, with r²SCAN, each defect's best at each charge that it held. A relaxation stops, often at its first step in the second functional, once it is predicted to gain under 4 meV more in the first or 8 meV in the second, and that gain is counted. One that runs out of steps may have up to 50 meV left. The size correction (after Kumagai and Oba) uses a static permittivity of 11.5 to 14.8 by axis.", "A limit is the Fermi level at which the first of these native defects costs nothing, and says nothing of whether a dopant dissolves or is shallow.", "The remaining notes are on the crystal's structure and ground state.", "The gap in r²SCAN is typically 20 to 30% too narrow, by our tests."], "caution": "Some of these results are doubtful; see the notes after them.", "structure": {"cell": {"a": 4.202, "b": 9.215, "c": 6.625, "beta": 108.35}, "sites": [["Sr", "1a", 0, 0, 0], ["Sr", "1b", 0.0506, 0.5, 0.0975], ["Sr", "2c", 0.7482, 0.2758, 0.4988], ["O", "1a", 0.8819, 0, 0.5886], ["O", "1b", 0.6701, 0.5, 0.332], ["O", "2c", 0.1809, 0.1422, 0.3557], ["Se", "1a", 0.2561, 0, 0.5379], ["Se", "2c", 0.4516, 0.2586, 0.8931]], "relaxed_in": "r²SCAN", "starting_structure": "a calculated one from the Alexandria database"}, "values": {"host_band_gap_eV": 3.35, "p_type_limit_above_valence_band_eV": null, "n_type_limit_below_conduction_band_eV": null, "growth_for_these_limits": "the only one that competing phases leave"}, "ground_state": {"method": "r²SCAN", "program": "our DFT code", "energy_above_hull_meV_per_atom": 116, "magnetic_order": "none"}, "notes_on_the_results": {"notes": ["Aligned by the mean electrostatic potential, HSE06's valence-band top lies 0.34 eV below r²SCAN's, and its conduction-band bottom 0.14 eV above r²SCAN's, whose gap is 2.87 eV with the supercell's settings. HSE06 can make a gap this wide too narrow, and both limits too hopeful. In our tests the limits were up to 0.7 eV too hopeful in main-group oxides and nitrides, and the gaps fell shortest in salts, while those of titanates and a tantalate were about right. The chemical potentials are bounded by the crystal's competing phases, calculated in our DFT code with r²SCAN at 0 K, and by O₂ at 1000 K and 1 bar, with free energies from CODATA and the NIST-JANAF tables. Any lower form of its own formula is ignored. These energies put the crystal 116 meV per atom above its competing phases of other formulas, so it is taken as level with them, which narrows the chemical potentials' range or fixes them. No growth is in equilibrium with so unstable a crystal. Its own atoms' chemical potentials are on average 0.12 eV higher than those that are used, and one element's may be many times that, which could shift a limit either way.", "p-type limit: not settled, since the atoms didn't settle around one form of interstitial O (2+) and interstitial O (4+), which might pin first. The structures that did settle put it at 0.27 eV or more, counted from the valence-band top into the gap. With the Fermi level at that value, the Se vacancy (2+) costs nothing. This is with chemical potentials, counted from the elements at 0 K, of −4.11 eV for Sr, −1.84 eV for O and −0.64 eV for Se, in equilibrium with solid SrO from the Materials Project, solid SrSe from the Materials Project and solid SrSeO₃ from the Materials Project.", "In that growth, with the Fermi level at the valence-band top, the formation energies, in the order in which the donors would pin it, are −0.54 eV for the Se vacancy (2+), −0.41 eV for the O vacancy (2+), −0.26 eV for interstitial Sr (2+), −0.21 eV for the SeO₃ vacancy (2+), −0.07 eV for interstitial Se (2+), −0.04 eV for Se on O (3+, spin 1/2), −0.01 eV for Se on O (2+), 0.10 eV for Se on Sr (2+), 0.28 eV for Se on Sr (4+), 0.30 eV for Se on O (4+), 0.85 eV for Sr on Se (4+), 0.74 eV for Se on Sr (3+, spin 1/2), 0.92 eV for interstitial O (3+, spin 1/2), 0.62 eV for interstitial O (2+), 0.67 eV for O on Se (2+), 1.88 eV for interstitial Se (5+, spin 1/2), 0.49 eV for Se on O (+, spin 1/2), 0.68 eV for interstitial Se (+, spin 1/2), 0.70 eV for O on Se (+, spin 1/2), 2.11 eV for Sr on Se (3+, spin 1/2), 2.82 eV for Sr on O (4+), 0.75 eV for Se on Sr (+, spin 1/2), 3.32 eV for O on Sr (4+), 1.66 eV for O on Sr (2+), 2.51 eV for Sr on O (3+, spin 1/2), 0.98 eV for interstitial O (+, spin 1/2), 2.23 eV for Sr on O (2+), 1.17 eV for the O vacancy (+, spin 1/2), 1.35 eV for the Se vacancy (+, spin 1/2), 1.74 eV for the SeO₃ vacancy (+, spin 1/2), 2.30 eV for O on Sr (+, spin 1/2) and 3.52 eV for Sr on O (+, spin 1/2). Where a defect costs more at a greater charge, by these energies it never takes that charge with the Fermi level in the gap. For interstitial Se (4+), interstitial Se (6+), a lower form of Sr on O (4+), Sr on Se (2+) and a lower form of O on Sr (4+) there is only a rough estimate from PBEsol, by which each would pin the Fermi level later. Around the Se vacancy (2+), its 7 nearest Sr (at first 3.23 to 3.81 Å away) move by 0.1 to 0.4 Å outwards, its nearest Se (at first 3.27 Å away) moves about 0.1 Å inwards, and its 6 nearest O (at first 3.53 to 3.91 Å away) move about 0.1 Å inwards.", "n-type limit: not settled, since the whole cell rearranged around one form of O on Se (4−) and O on Se (6−), which might pin first. The structures that did settle put it at 1.97 eV or more, counted from the conduction-band bottom into the gap. With the Fermi level at that value, interstitial O (2−) costs nothing. This is in the same growth.", "In that growth, with the Fermi level at the conduction-band bottom, the formation energies, in the order in which the acceptors would pin it, are −3.94 eV for interstitial O (2−), −7.62 eV for the Se vacancy (4−), −3.62 eV for interstitial Se (2−), −3.46 eV for the Sr vacancy (2−), −3.37 eV for Sr on Se (2−), −4.82 eV for the Se vacancy (3−, spin 1/2), −6.11 eV for the O vacancy (4−), −5.98 eV for O on Sr (4−), −5.92 eV for O on Se (4−), −4.40 eV for the O vacancy (3−, spin 1/2), −4.37 eV for Se on Sr (3−, spin 1/2), −4.08 eV for O on Sr (3−, spin 1/2), −5.15 eV for interstitial O (4−), −5.15 eV for interstitial Se (4−), −2.54 eV for Se on Sr (2−), −5.03 eV for Se on O (4−), −2.41 eV for the O vacancy (2−), −5.98 eV for Se on O (5−, spin 1/2), −2.34 eV for the Se vacancy (2−), −3.49 eV for Se on O (3−, spin 1/2), −3.44 eV for interstitial O (3−, spin 1/2), −3.27 eV for interstitial Se (3−, spin 1/2), −1.05 eV for interstitial Se (−, spin 1/2), −1.98 eV for O on Sr (2−), −2.92 eV for O on Se (3−, spin 1/2), −0.49 eV for Se on Sr (−, spin 1/2), −0.39 eV for the Sr vacancy (−, spin 1/2), −0.76 eV for Se on O (2−), −0.49 eV for O on Se (2−), −0.04 eV for the O vacancy (−, spin 1/2), 1.09 eV for the SeO₃ vacancy (3−, spin 1/2), 1.17 eV for the SeO₃ vacancy (2−, spin 1), 0.68 eV for O on Sr (−, spin 1/2), 1.23 eV for Se on O (−, spin 1/2), 1.73 eV for the SeO₃ vacancy (−, spin 1/2) and 2.15 eV for O on Se (−, spin 1/2). Where a defect costs more at a greater charge, by these energies it never takes that charge with the Fermi level in the gap. For the Se vacancy (6−), the SeO₃ vacancy (4−), Sr on O (2−), Sr on O (4−), Sr on Se (4−), O on Se (8−), Se on Sr (4−), a lower form of Se on O (2−) and a lower form of Se on O (4−) there is only a rough estimate from PBEsol, by which each would pin the Fermi level later. Interstitial O (2−) has 5 Sr at 2.30 to 2.78 Å, and 2 O atoms have moved 1.3 to 1.4 Å away from it.", "The O vacancy (4+), the O vacancy (3+), the Se vacancy (4+), the Se vacancy (3+), the SeO₃ vacancy (4+), the SeO₃ vacancy (3+), interstitial Sr (3+), interstitial Se (3+), O on Sr (3+), O on Se (4+), O on Se (3+), Se on O (6+), Se on O (5+), the Se vacancy (−) and interstitial O (−) are left out, since each doesn't hold that charge here, and takes electrons from the valence band or from distant atoms. Whether a defect holds a charge was tested only in PBEsol or r²SCAN, so a state that is left out might be held with the Fermi level between r²SCAN's band edge and HSE06's. A hole or an electron in a wide orbital that is made of a band's own states is taken to move with that band's edge from r²SCAN to HSE06. The formation energies above include that change, which is 0.34 eV for interstitial O (+, spin 1/2), 0.34 eV for Se on Sr (3+, spin 1/2) and 0.34 eV for the Sr vacancy (−, spin 1/2)."]}, "run_times": {"this_property": ["Our DFT code, r²SCAN single point (11 atoms, 40 k-points): 14 s on 4 vCPUs (AMD EPYC).", "Our DFT code, HSE06 single point with band energies (11 atoms, 40 k-points, bands at 4 k-points): 97 s on 16 vCPUs (AMD EPYC).", "Our DFT code, r²SCAN single point with band energies (11 atoms, 90 k-points, bands at 4 k-points): 19 s on 4 vCPUs (AMD EPYC).", "Our DFT code, r²SCAN DFPT Γ-point phonons, permittivity and Born charges with their ground state (11 atoms, 60 k-points, further k-points of its own for the field's response): 40 s on 16 vCPUs (AMD EPYC).", "pydefect, finite-size charge corrections, 328 runs: 1 to 3 s each on 4 vCPUs, summing to 11 min.", "Our DFT code, r²SCAN DFPT permittivity and Born charges with their ground state (11 atoms, 60 k-points, further k-points of its own for the field's response): 30 s on 16 vCPUs (Intel Xeon).", "Our DFT code, RPA@r²SCAN dielectric matrix at one q-point with its ground state (11 atoms, 3 k-points, 1,016 empty bands, 150 eV screening cutoff): 39 s on 16 vCPUs (Intel Xeon).", "Our DFT code, DD-RSH-CAM single point (11 atoms, 40 k-points): 64 s on 16 vCPUs (Intel Xeon).", "Our DFT code, DD-RSH-CAM's screened stand-in single point with band energies (11 atoms, 40 k-points, bands at 4 k-points): 2.7 min on 16 vCPUs (Intel Xeon).", "Its runs, timed or not, include those on the perfect crystal, and any on an element, but not those behind its hull of competing phases."]}}